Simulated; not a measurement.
{"formula": "As2S3", "space_group": "P2_1/c", "property": "relaxed structure and ground state", "method": {"name": "LAK", "program": "VASP 6.6.1", "in_general": "The crystal is relaxed with density functional theory in VASP, a plane-wave PAW code, using LAK, a meta-GGA functional, with spin. DFT starts from a learned potential's guess (PET-MAD or PET-OMat) where that lies near the starting structure, and from the starting structure too where the guess goes far. A few collinear magnetic orders are tried wherever a moment survives, and the relaxation keeps the starting symmetry unless such an order lowers it. All this is at 0 K, for perfectly ordered crystals, without zero-point energy, spin–orbit coupling, a Hubbard U or long-range dispersion forces. VASP gives the energies, forces and stresses, and our own optimiser moves the atoms and the cell, with the stress corrected for the finite cutoff."}, "structure": {"cell": {"a": 4.655, "b": 10.142, "c": 12.303, "beta": 111.97}, "sites": [["As", "4e", 0.0646, 0.314, 0.2337], ["As", "4e", 0.3539, 0.1793, 0.0219], ["S", "4e", 0.0559, 0.7185, 0.1199], ["S", "4e", 0.1552, 0.1193, 0.1583], ["S", "4e", 0.4053, 0.6291, 0.9006]], "relaxed_in": "LAK", "starting_structure": "a measured one from the Crystallography Open Database", "before_relaxation": {"space_group": "P2_1/c", "cell": {"a": 4.256, "b": 9.577, "c": 12.191, "beta": 109.75}, "sites": [["As", "4e", 0.098, 0.3083, 0.2353], ["As", "4e", 0.374, 0.1788, 0.0132], ["S", "4e", 0.0634, 0.7065, 0.1223], ["S", "4e", 0.1627, 0.1028, 0.1526], ["S", "4e", 0.3934, 0.6213, 0.9015]]}}, "values": {"volume_Å3_per_atom": 26.93, "density_g_per_cm3": 3.03, "formation_energy_eV_per_atom": -0.187, "band_gap_eV": 2.61, "least_direct_gap_eV": 2.72, "magnetic_order": "none"}, "measured": ["Measured at an unlisted temperature: a = 4.256 Å, b = 9.577 Å, c = 12.191 Å and β = 109.75° (Mullen and Nowacki, Zeitschrift für Kristallographie 136, 48, 1972; COD 9008211). The relaxed volume is 15.2% larger. In the measured cell, the relaxed fractional coordinates put every atom within 0.18 Å of its measured place."], "notes_on_the_results": {"notes": ["Relaxed As₂S₃: space group P2_1/c, 20 atoms in the primitive cell, 26.93 Å³ per atom, 3.03 g/cm³", "Neighbours: As1 has 3 S (1 at 2.27 and 2 at 2.29 Å) [AsS₃ trigonal pyramid]. As2 has 3 S (1 at 2.27, 1 at 2.28 and 1 at 2.29 Å) [AsS₃ trigonal pyramid]. S1 has 2 As at 2.29 Å (92° apart). S2 has 2 As at 2.28 and 2.29 Å (105° apart). S3 has 2 As at 2.27 Å (106° apart).", "The strongest bonds, judged by their lengths, form layers, and the shortest contact between those is S–S at 3.46 Å.", "DFT ends in this structure both from the starting structure and from a learned potential's guess.", "Formation energy: −0.187 eV per atom, from grey As (space group R-3m) and orthorhombic S₈ (space group Fddd).", "Magnetism: no moments survive from a start with parallel spins.", "Band gap (LAK): 2.61 eV, indirect, from a point near k = (0.36, 0, 0.03) to a point near k = (0.06, 0.32, −0.22). The least direct gap is 2.72 eV, at a point near k = (0.01, 0, −0.27). Here k is in the reciprocal axes of the conventional cell."]}, "run_times": {"this_calculation": ["VASP, LAK single point, 2 runs (20 atoms, spin-polarised, light settings): 6.7 min (8 k-points) and 7.8 min (12 k-points) on 4 vCPUs (AMD EPYC).", "The learned potential PET-OMat, finite-difference Hessian to precondition DFT's relaxation, 4 runs (20 atoms): 8 to 10 s each on 4 vCPUs (AMD EPYC), summing to 36 s.", "VASP, LAK relaxation, 4 runs (20 atoms): from 4.6 min (6 k-points, 4 steps) to 22 min (40 k-points, 9 steps) on 16 vCPUs, summing to 51 min.", "VASP, LAK single point with band energies (20 atoms, 20 k-points, bands at 120 k-points): 17 min on 16 vCPUs (Intel Xeon).", "Together these used 19 vCPU-hours."]}}